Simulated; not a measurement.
{"formula": "CaSO4", "space_group": "Cmcm", "property": "band gap under pressure", "method": {"name": "r²SCAN, from cells of slightly less and more volume with the shape and atoms relaxed, at 0 K", "program": "dft", "known_error": "In our tests of r²SCAN on nine mostly stiff crystals without moments, the gap's dE/d ln V was on average 1.0 eV from the measured one and its dE/dP 7 meV per GPa, though a soft crystal's error per GPa can be many times that."}, "notes": ["The remaining notes are on the crystal's structure and ground state.", "The gap in r²SCAN is typically 20 to 30% too narrow, by our tests."], "structure": {"cell": {"a": 7.005, "b": 6.204, "c": 7.012}, "sites": [["Ca", "4c", 0, 0.1494, 0.25], ["S", "4c", 0, 0.6531, 0.25], ["O", "8f", 0, 0.2037, 0.5812], ["O", "8g", 0.1702, 0.5121, 0.25]], "relaxed_in": "r²SCAN", "starting_structure": "a measured one from the Crystallography Open Database"}, "values": {"gap_slope_with_pressure_meV_per_GPa": 77.7, "gap_slope_with_log_volume_eV": -5.32, "least_direct_gap_slope_with_log_volume_eV": -6.06, "hydrostatic_bulk_modulus_GPa": 68.5}, "measured": ["The measured bulk modulus is 54.9 GPa (quoted by Schmitt, Treatise on Geophysics, 2015).", "Crystals usually soften as they warm, so a modulus that is measured at room temperature tends to lie below the true one at 0 K.", "Measured: bulk modulus 56.1 GPa (anhydrite).", "Measured: bulk modulus 54.9 GPa (anhydrite, 298 K, adiabatic, Voigt-Reuss-Hill average)."], "ground_state": {"method": "r²SCAN", "program": "dft", "energy_above_hull_meV_per_atom": 0, "band_gap_eV": 6.92, "magnetic_order": "none"}, "notes_on_the_results": {"notes": ["With 2% less and more volume (steps of 0.02 in ln V), and the shape and atoms relaxed, the pressure changes by +1.44 and −1.30 GPa, which is a bulk modulus of 68.5 GPa. Each 1% of volume changes a by 0.39%, b by 0.29% and c by 0.32%.", "The r²SCAN gap changes by +107 meV when squeezed and by −106 meV when stretched, so dE/d ln V is −5.32 eV and dE/dP is 77.7 meV per GPa.", "The least direct gap changes by +121 meV when squeezed and by −121 meV when stretched, so its dE/d ln V is −6.06 eV and its dE/dP is 88.5 meV per GPa."]}, "run_times": {"this_property": ["r²SCAN relaxation in a fixed cell, 6 runs (12 atoms, 256 k-points): from 7 s (1 step) to 24 s (5 steps) on 16 vCPUs, summing to 99 s.", "r²SCAN single point with band energies, 3 runs (12 atoms, 72 k-points): from 5 s to 22 s (both of those: bands at 42 k-points) on 4 vCPUs, summing to 49 s.", "Together these used 30 vCPU-minutes."]}}